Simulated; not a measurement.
{"what": "One He atom of 8 eV hits bare W(100), along the normal, as an ion from a plasma would", "aimed_at": "point 25 of an evenly scattered sequence", "series": "Other records change one of the energy, the projectile, the angle, the aim and the surface.", "method": "Born–Oppenheimer dynamics on r²SCAN forces from plane-wave PAW DFT in VASP, at a cutoff of 400 eV, with the PAW files W_sv_GW and He_GW, one k-point off Γ, Gaussian smearing of 0.2 eV and no dipole correction. Our script moved the atoms by velocity Verlet, with a varying time step. The slab was relaxed in r²SCAN, to forces of 0.04 eV/Å, and starts at rest, with no thermal or zero-point motion. The He arrives as a neutral atom with 8 eV far from the surface, and stands for an ion that has been neutralised on its way in. The atoms at the slab's back are on weak springs, with friction and a mass of at least 16 daltons, so that they take up the shock as a deep solid would. Atoms over 3.6 Å to the side of the first contact have a weaker friction, which takes up what would have spread sideways, unless the projectile has touched them or they're off their sites. Spin-polarised states are tried as atoms come loose, but only for H and for those with two or more unpaired electrons when free, and not always for fast ones, which can be taken out from 1 Å beyond a bond's length. If a trial's state is lower, and the atom or group that gains the moment is loose, that gets the difference back as motion, having been pulled back by too high a state. Otherwise the difference is lost. Whatever comes clear of the slab is taken out of the cell, and its energy is corrected for the rest of its way by calculating it and the slab apart. The run ends 60 fs after the last atom had 1 eV or was on its way out, or at a limit of time or steps. It goes on for up to 510 fs after the hardest collision while a halogen, or a projectile heavier than He, is driven in and most of the energy is potential, since it may then rebound. If a bond has changed, an atom other than H is over 2 Å from its place, or the slab has gained or lost an atom, it's then relaxed with its back held, which is a sudden quench.", "surface": "The slab was cut from the bulk crystal, with 7 atomic layers. The lowest 2 are held at the bulk's places. The cell is narrower than the usual one, in which the electrons converged too slowly. That should matter little, since He of this energy hardly moves W. For this impact it was thickened by 1.6 Å of its crystal. The cell is W₆₄, over 80 Å², and 11.1 Å thick. Here only 8 atoms count as its back, and the rest are free. In r²SCAN its top layer relaxed into the c(2×2) zigzag, with its atoms 0.28 Å to either side of their ideal places.", "known_errors": "This is one trajectory, and no yield or mean. The first collision changes smoothly with the aim and the energy, but what leaves and what damage stays can change wholly with a shift of a few tenths of an Å, as a real surface's vibrations would bring. The surface is undamaged, where one under a plasma is soon disordered. The electrons stay in their ground state, so an ion's neutralisation energy and any heating of the electrons are left out. Along the part of its path that lies no more than 1 Å outside the slab, Lindhard and Scharff's formula puts the projectile's loss to them at 0.5 eV (6% of its energy), which is only a rough guide for so slow an atom. The usual cells' sizes and frictions were tested with the learned potential NEP89 and a ZBL repulsion, on 780 impacts of Ar at 25 to 75 eV on 13 surfaces, against cells of about 800 to 1,500 atoms, which for the amorphous ones were wider but no deeper. The projectile's fate was the same in 97%, and the energy that it kept differed by a mean 0.4% of the impact's. Where either cell lost an atom off its top, both lost as many in about 70%. The counts of broken bonds differed by 28% of their mean. In r²SCAN this method passed our check against measured scattering and trapping of noble gases on Pt and W, which doesn't test damage or sputtering. For Xe of 4 to 14 eV on Pt(111), the 89 of 96 trajectories that left at the measured angles lost a mean 47% of their energy, against 53% measured at 800 K (Rettner, Barker and Bethune, Phys. Rev. Lett. 67, 2183 (1991), read off a later replot). Their mean error was 11% of the loss, and 34% of its larger changes, of which 94% had the right sign. That met the mark that we had set beforehand. Of He atoms of 8, 15 and 25 eV on W(100), in a narrower cell of 64 atoms with the c(2×2) reconstruction, 0 of 32, 4 of 32, 9 of 32 weren't reflected, which a thin slab and a short run overstate, against 1%, 6%, 20% measured (van Gorkum and Kornelsen, Radiat. Eff. 52, 25 (1980)). That met the mark that we had set beforehand.", "depths": "Depths count down from the host's top, which is the highest atom of its own elements in the slab at rest, outside any loose molecule, and are negative above that. Bonds are judged by distance.", "first_atoms_near_the_line_of_flight_in_r²SCAN": [{"atom": "W", "depth_Å": 0.0, "off_the_line_by_Å": 1.18, "bonded_to": "9 W", "its_shortest_bond_Å": 2.49, "Bader_charge_e": -0.11}, {"atom": "W", "depth_Å": 0.0, "off_the_line_by_Å": 1.79, "bonded_to": "9 W", "its_shortest_bond_Å": 2.49, "Bader_charge_e": -0.11}, {"atom": "W", "depth_Å": 1.5, "off_the_line_by_Å": 1.14, "bonded_to": "13 W", "its_shortest_bond_Å": 2.49, "Bader_charge_e": 0.07}, {"atom": "W", "depth_Å": 3.1, "off_the_line_by_Å": 1.4, "bonded_to": "14 W", "its_shortest_bond_Å": 2.72, "Bader_charge_e": 0.02}], "outcome_in_r²SCAN": "The He is reflected, and keeps 7.37 eV (92.2% of its energy). Nothing else leaves within 115 fs. No bond is left broken or new.", "the_trajectory_in_r²SCAN": {"fs": 115, "steps": 80, "the_projectile's_greatest_depth_Å": -0.31, "its_closest_approaches_Å": {"W": 1.42}, "what_came_clear": [{"what": "He", "through": "the top", "clear_after_fs": 51, "kinetic_energy_far_away_eV": 7.37, "degrees_from_the_normal": 17, "turned_by_degrees": 163, "cost_of_the_rest_of_its_way_when_taken_out_eV": -0.01}], "greatest_kinetic_energy_of_one_of_the_slab's_atoms_eV": {"W": {"in_the_trajectory": 0.23, "from_a_head-on_collision_of_two_free_atoms": 0.67}}, "where_the_energy_is_at_the_end_eV": {"the_motion_of_all_that_left": 7.37, "the_motion_of_all_that_stayed": 0.18, "potential_energy": 0.37, "taken_up_by_friction": 0.03, "lost_by_the_total's_error": 0.04}, "some_steps": {"columns": ["fs", "the projectile's depth, Å", "its kinetic energy, eV", "its nearest atom, Å", "the slab's kinetic energy, eV", "the potential energy, eV"], "rows": [[0.7, -3.27, 7.95, "W 3.48", 0.0, 0.05], [4.0, -2.62, 7.83, "W 2.88", 0.0, 0.18], [7.4, -1.97, 7.5, "W 2.30", 0.0, 0.5], [10.8, -1.33, 6.56, "W 1.77", 0.0, 1.45], [14.9, -0.7, 3.13, "W 1.42", 0.04, 4.87], [20.1, -0.35, 3.08, "W 1.58", 0.21, 4.73], [25.3, -0.33, 4.14, "W 1.70", 0.34, 3.54], [33.9, -0.81, 4.18, "W 1.46", 0.42, 3.45], [38.1, -1.39, 6.46, "W 1.73", 0.49, 1.05], [41.7, -2.02, 7.16, "W 2.25", 0.47, 0.37], [48.7, -3.26, 7.35, "W 3.44", 0.41, 0.2], [90.8, null, null, null, 0.17, 0.41]]}}, "the_hardest_collision": {"about": "The step with the greatest force on the projectile, before anything had left. Its potential energy counts from the slab at rest and the projectile far away, and is a single point in each method on r²SCAN's structures. ", "fs": 14.9, "depth_Å": -0.7, "nearest_atom": "W", "distance_Å": 1.42, "r²SCAN_force_eV_per_Å": 13.6, "the_projectile's_kinetic_energy_eV": 3.13, "potential_energy_eV": {"r²SCAN": 4.92, "r²SCAN+rVV10": 4.83, "PBEsol": 4.51, "RPBE": 5.22}, "the_methods'_spread": "0.71 eV, which is 9% of the impact's energy"}, "starting_structure": {"about": "36 atoms at and beneath the first contact, relaxed in r²SCAN. All places are in Cartesian Å, with x and y from the aim, and z from the host's top. The line of flight crosses x = y = 0 at z = 2.00.", "cell": [[0.0, 8.942, 0.0], [-8.942, -4.471, 0.0], [0.0, 0.0, 25.1]], "atoms": ["W -0.60 -1.02 0.00", "W 1.66 0.66 0.00", "W -2.81 0.66 0.00", "W -0.59 3.46 0.00", "W 3.87 -1.01 0.00", "W 1.67 -3.81 0.00", "W -2.81 -3.81 0.00", "W -5.07 -1.01 0.00", "W -0.58 0.98 -1.50", "W 1.66 -1.33 -1.50", "W -2.82 -1.33 -1.50", "W -0.58 -3.49 -1.50", "W 1.66 3.14 -1.50", "W 3.89 0.98 -1.50", "W -2.82 3.14 -1.50", "W -5.05 0.98 -1.50", "W -0.58 -1.28 -3.10", "W 1.66 0.93 -3.10", "W -2.81 0.93 -3.10", "W -0.58 3.19 -3.10", "W 1.66 -3.54 -3.10", "W 3.89 -1.27 -3.10", "W -2.81 -3.54 -3.10", "W 3.89 3.20 -3.10", "W -0.58 0.95 -4.66", "W 1.66 -1.29 -4.66", "W -2.81 -1.29 -4.66", "W -0.58 -3.52 -4.66", "W 1.66 3.18 -4.66", "W 3.89 0.95 -4.66", "W -2.81 3.18 -4.66", "W -5.05 0.95 -4.66", "W -0.57 -1.28 -6.27", "W 1.66 0.95 -6.27", "W -2.81 0.95 -6.27", "W -0.57 3.19 -6.27"]}, "run_times": ["r²SCAN relaxation in VASP, 3 runs (64 atoms): 2,251 to 3,655 s each on 32 vCPUs (AMD EPYC).", "single points of a free atom or molecule in VASP, in several spin states (r²SCAN) (1 atoms): 33 s on 16 vCPUs (AMD EPYC).", "a leg of a r²SCAN trajectory in VASP (65 atoms): 8,111 s on 32 vCPUs (AMD EPYC).", "single points in VASP (r²SCAN, r²SCAN+rVV10, PBEsol, RPBE), 2 runs (64 to 65 atoms): 897 to 1,292 s each on 32 vCPUs (AMD EPYC, Intel Xeon).", "single points of a free atom or molecule in VASP, in several spin states (r²SCAN, r²SCAN+rVV10, PBEsol, RPBE) (1 atoms): 79 s on 16 vCPUs (AMD EPYC).", "r²SCAN single point in VASP, with Bader's charges by critic2 (64 atoms): 726 s on 32 vCPUs (Intel Xeon)."]}